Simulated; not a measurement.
{"series": "On fluorinated MgO(111), with 13.1 F per nm², one Mg atom takes 1 of an anionic ligand in exchange for the surface's halide", "what_changes": "the ligand", "about": "These values are gathered from the members' own records, and the series may have further members that aren't given here. A pair of members is compared in the methods that have both. The methods disagree on it if two put it in opposite orders, each by more than any stated margin, and it's otherwise too close to tell if one is within that margin. Signs are counted likewise. A percentage is null where the mean size is within the margin. Agreement between methods doesn't show that they're right.", "quantities": [{"quantity": "the energy to take up the last ligand from its acid, in eV", "methods_and_checks": ["A model of a step in thermal atomic layer etching. Materials and reagents are varied systematically, so this pair needn't be a known or workable etch. Each value is the energy of its equation's right side less the left, so a large positive one is a very unfavourable step. What isn't in square brackets is a gas. Each gas is the one written molecule, though some would condense or form dimers, as those of Al and Ga do strongly. Plane-wave PAW DFT, with no zero-point terms. Learned potentials proposed the structures, r²SCAN+rVV10 converged them, and any other method is a single point on those. RPBE has no dispersion term, so can put a state that dispersion binds, as it does a large adsorbed molecule, far too high. This sort missed our check against the temperatures at which chlorosilanes and TiCl₄ begin to etch fluoride powders, which tests only an order. Over 17 cases, the energy of an atom's whole removal from one flat face in r²SCAN+rVV10 put 28 of 38 like pairs (74%) in the measured order, where the mark was 75% and chance gives 50%. Those cases rest on seven slabs, and no other ligand or sort of surface was tested. With two or more ligands on the atom, one search alone can miss a far lower form. "], "members": [{"member": "CH₃", "note": "[surface] + CH₄ → [Mg with 1 CH₃] + HF. Its own record lists a doubt.", "r²SCAN+rVV10": 3.18, "HSE06-D3(BJ)": 2.95, "rev-vdW-DF2": 3.08, "RPBE": 3.2, "ωB97M-V": 3.09}, {"member": "Cl", "note": "[surface] + HCl → [Mg with 1 Cl] + HF. Its own record lists a doubt.", "r²SCAN+rVV10": 0.72, "HSE06-D3(BJ)": 0.51, "rev-vdW-DF2": 0.75, "RPBE": 0.91, "ωB97M-V": 0.66}], "agreement": {"margin": 0.03, "all methods but RPBE": {"on_each_member's_sign": {"agree": 2, "disagree": 0}, "on_each_pair's_order": {"agree": 1, "disagree": 0}}, "all methods": {"on_each_member's_sign": {"agree": 2, "disagree": 0}, "on_each_pair's_order": {"agree": 1, "disagree": 0}}, "HSE06-D3(BJ) against r²SCAN+rVV10": {"on_each_member's_sign": {"agree": 2, "disagree": 0}, "on_each_pair's_order": {"agree": 1, "disagree": 0}, "mean_difference": -0.22, "mean_absolute_difference_as_percent_of_the_mean_size": 11.3, "mean_absolute_difference_in_changes_between_members_as_percent_of_their_mean_size": 0.8}, "rev-vdW-DF2 against r²SCAN+rVV10": {"on_each_member's_sign": {"agree": 2, "disagree": 0}, "on_each_pair's_order": {"agree": 1, "disagree": 0}, "mean_difference": -0.035, "mean_absolute_difference_as_percent_of_the_mean_size": 3.3, "mean_absolute_difference_in_changes_between_members_as_percent_of_their_mean_size": 5.3}, "ωB97M-V against r²SCAN+rVV10": {"on_each_member's_sign": {"agree": 2, "disagree": 0}, "on_each_pair's_order": {"agree": 1, "disagree": 0}, "mean_difference": -0.075, "mean_absolute_difference_as_percent_of_the_mean_size": 3.8, "mean_absolute_difference_in_changes_between_members_as_percent_of_their_mean_size": 1.2}, "RPBE against r²SCAN+rVV10": {"on_each_member's_sign": {"agree": 2, "disagree": 0}, "on_each_pair's_order": {"agree": 1, "disagree": 0}, "mean_difference": 0.105, "mean_absolute_difference_as_percent_of_the_mean_size": 5.4, "mean_absolute_difference_in_changes_between_members_as_percent_of_their_mean_size": 6.9}}}, {"quantity": "the energy for the atom to leave with its ligands, in eV", "methods_and_checks": ["A model of a step in thermal atomic layer etching. Materials and reagents are varied systematically, so this pair needn't be a known or workable etch. Each value is the energy of its equation's right side less the left, so a large positive one is a very unfavourable step. What isn't in square brackets is a gas. Each gas is the one written molecule, though some would condense or form dimers, as those of Al and Ga do strongly. Plane-wave PAW DFT, with no zero-point terms. Learned potentials proposed the structures, r²SCAN+rVV10 converged them, and any other method is a single point on those. RPBE has no dispersion term, so can put a state that dispersion binds, as it does a large adsorbed molecule, far too high. This sort missed our check against the temperatures at which chlorosilanes and TiCl₄ begin to etch fluoride powders, which tests only an order. Over 17 cases, the energy of an atom's whole removal from one flat face in r²SCAN+rVV10 put 28 of 38 like pairs (74%) in the measured order, where the mark was 75% and chance gives 50%. Those cases rest on seven slabs, and no other ligand or sort of surface was tested. With two or more ligands on the atom, one search alone can miss a far lower form. "], "members": [{"member": "CH₃", "note": "[Mg with 1 CH₃] → [vacancy] + MgF(CH₃). Its own record lists a doubt.", "r²SCAN+rVV10": 6.02, "HSE06-D3(BJ)": 6.09, "rev-vdW-DF2": 5.17, "RPBE": 3.82, "ωB97M-V": 5.84}, {"member": "Cl", "note": "[Mg with 1 Cl] → [vacancy] + MgFCl. Its own record lists a doubt.", "r²SCAN+rVV10": 6.22, "HSE06-D3(BJ)": 6.35, "rev-vdW-DF2": 5.4, "RPBE": 4.0, "ωB97M-V": 6.09}], "agreement": {"margin": 0.03, "all methods but RPBE": {"on_each_member's_sign": {"agree": 2, "disagree": 0}, "on_each_pair's_order": {"agree": 1, "disagree": 0}}, "all methods": {"on_each_member's_sign": {"agree": 2, "disagree": 0}, "on_each_pair's_order": {"agree": 1, "disagree": 0}}, "HSE06-D3(BJ) against r²SCAN+rVV10": {"on_each_member's_sign": {"agree": 2, "disagree": 0}, "on_each_pair's_order": {"agree": 1, "disagree": 0}, "mean_difference": 0.1, "mean_absolute_difference_as_percent_of_the_mean_size": 1.6, "mean_absolute_difference_in_changes_between_members_as_percent_of_their_mean_size": 30.0}, "rev-vdW-DF2 against r²SCAN+rVV10": {"on_each_member's_sign": {"agree": 2, "disagree": 0}, "on_each_pair's_order": {"agree": 1, "disagree": 0}, "mean_difference": -0.835, "mean_absolute_difference_as_percent_of_the_mean_size": 13.6, "mean_absolute_difference_in_changes_between_members_as_percent_of_their_mean_size": 15.0}, "ωB97M-V against r²SCAN+rVV10": {"on_each_member's_sign": {"agree": 2, "disagree": 0}, "on_each_pair's_order": {"agree": 1, "disagree": 0}, "mean_difference": -0.155, "mean_absolute_difference_as_percent_of_the_mean_size": 2.5, "mean_absolute_difference_in_changes_between_members_as_percent_of_their_mean_size": 25.0}, "RPBE against r²SCAN+rVV10": {"on_each_member's_sign": {"agree": 2, "disagree": 0}, "on_each_pair's_order": {"agree": 1, "disagree": 0}, "mean_difference": -2.21, "mean_absolute_difference_as_percent_of_the_mean_size": 36.1, "mean_absolute_difference_in_changes_between_members_as_percent_of_their_mean_size": 10.0}}}, {"quantity": "the energy of the whole removal from this site, in eV", "methods_and_checks": ["A model of a step in thermal atomic layer etching. Materials and reagents are varied systematically, so this pair needn't be a known or workable etch. Each value is the energy of its equation's right side less the left, so a large positive one is a very unfavourable step. What isn't in square brackets is a gas. Each gas is the one written molecule, though some would condense or form dimers, as those of Al and Ga do strongly. Plane-wave PAW DFT, with no zero-point terms. Learned potentials proposed the structures, r²SCAN+rVV10 converged them, and any other method is a single point on those. RPBE has no dispersion term, so can put a state that dispersion binds, as it does a large adsorbed molecule, far too high. This sort missed our check against the temperatures at which chlorosilanes and TiCl₄ begin to etch fluoride powders, which tests only an order. Over 17 cases, the energy of an atom's whole removal from one flat face in r²SCAN+rVV10 put 28 of 38 like pairs (74%) in the measured order, where the mark was 75% and chance gives 50%. Those cases rest on seven slabs, and no other ligand or sort of surface was tested. With two or more ligands on the atom, one search alone can miss a far lower form. "], "members": [{"member": "CH₃", "note": "[surface] + CH₄ → [vacancy] + MgF(CH₃) + HF. Its own record lists a doubt.", "r²SCAN+rVV10": 9.2, "HSE06-D3(BJ)": 9.04, "rev-vdW-DF2": 8.25, "RPBE": 7.02, "ωB97M-V": 8.92}, {"member": "Cl", "note": "[surface] + HCl → [vacancy] + MgFCl + HF. Its own record lists a doubt.", "r²SCAN+rVV10": 6.94, "HSE06-D3(BJ)": 6.86, "rev-vdW-DF2": 6.15, "RPBE": 4.92, "ωB97M-V": 6.75}], "agreement": {"margin": 0.03, "all methods but RPBE": {"on_each_member's_sign": {"agree": 2, "disagree": 0}, "on_each_pair's_order": {"agree": 1, "disagree": 0}}, "all methods": {"on_each_member's_sign": {"agree": 2, "disagree": 0}, "on_each_pair's_order": {"agree": 1, "disagree": 0}}, "HSE06-D3(BJ) against r²SCAN+rVV10": {"on_each_member's_sign": {"agree": 2, "disagree": 0}, "on_each_pair's_order": {"agree": 1, "disagree": 0}, "mean_difference": -0.12, "mean_absolute_difference_as_percent_of_the_mean_size": 1.5, "mean_absolute_difference_in_changes_between_members_as_percent_of_their_mean_size": 3.5}, "rev-vdW-DF2 against r²SCAN+rVV10": {"on_each_member's_sign": {"agree": 2, "disagree": 0}, "on_each_pair's_order": {"agree": 1, "disagree": 0}, "mean_difference": -0.87, "mean_absolute_difference_as_percent_of_the_mean_size": 10.8, "mean_absolute_difference_in_changes_between_members_as_percent_of_their_mean_size": 7.1}, "ωB97M-V against r²SCAN+rVV10": {"on_each_member's_sign": {"agree": 2, "disagree": 0}, "on_each_pair's_order": {"agree": 1, "disagree": 0}, "mean_difference": -0.235, "mean_absolute_difference_as_percent_of_the_mean_size": 2.9, "mean_absolute_difference_in_changes_between_members_as_percent_of_their_mean_size": 4.0}, "RPBE against r²SCAN+rVV10": {"on_each_member's_sign": {"agree": 2, "disagree": 0}, "on_each_pair's_order": {"agree": 1, "disagree": 0}, "mean_difference": -2.1, "mean_absolute_difference_as_percent_of_the_mean_size": 26.0, "mean_absolute_difference_in_changes_between_members_as_percent_of_their_mean_size": 7.1}}}]}